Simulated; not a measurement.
{"formula": "MgGeIrO6", "space_group": "P-31c", "property": "altermagnetism and spin splitting", "method": {"name": "r²SCAN", "program": "dft", "known_error": "Its classing of a given order agreed with a second analysis for all 137 antiferromagnets in our tests, so it is as sure as the calculated order and structure."}, "notes": ["These values belong to the calculated collinear order, which may well not be the real one, and another order would have others.", "The values leave out spin–orbit coupling.", "The remaining notes are on the crystal's structure and ground state.", "The magnetic orders were compared without spin–orbit coupling, which is strong on Ir, and can change which is lowest.", "r²SCAN can choose the wrong magnetic order, or give one to a crystal that really has none."], "caution": "The crystal's structure or ground state is in some doubt; see the notes after the results.", "values": {"is_altermagnet": false, "largest_spin_moment_within_a_sphere_μB": 1.01}, "structure": {"cell": {"a": 4.978, "c": 8.902}, "sites": [["Mg", "2b", 0, 0, 0], ["Ge", "2c", "1/3", "2/3", 0.25], ["Ir", "2d", "2/3", "1/3", 0.25], ["O", "12i", 0.0056, 0.3561, 0.1352]], "relaxed_in": "r²SCAN", "starting_structure": "a calculated one from the Alexandria database"}, "ground_state": {"method": "r²SCAN", "program": "dft", "energy_above_hull_meV_per_atom": 70, "magnetic_order": "antiferromagnetic", "kind_of_order_is_decided_in_this_method": false}, "notes_on_the_results": {"notes": ["In the calculated order, spins are opposed in 2/3 of the Ir–Ir pairs at 4.98 Å and in 2/3 at 5.30 Å. The real crystal's pattern can be another.", "It isn't an altermagnet, since a translation takes one spin's atoms to the other's, which makes the two spins' bands the same at every k-point. None of the orders that were searched is one.", "The remaining notes are on the crystal's structure and ground state.", "The magnetic order is undecided, since the states that were compared may fill their orbitals differently.", "Without a U, the gap in r²SCAN of a compound with moments on an open d shell can be several times too narrow."]}}